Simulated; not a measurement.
{"formula": "K2PuBr2Cl4", "space_group": "C2/m", "property": "effective masses", "method": {"name": "r²SCAN+rVV10 without spin–orbit coupling or phonons, as the bare bands' conductivity masses, averaged over each edge's carriers at 300 K", "program": "The DFT code and BoltzTraP2 26.3.1"}, "notes": ["A carrier's mass is the harmonic mean over directions.", "The distance to the next band is the least at one k-point, among the states within 0.1 eV of the edge.", "A density-of-states mass is that of one band with both spins which would hold as many carriers.", "The moments are held in their order, which a real crystal may have lost at 300 K. Another order, even of nearly the same energy, can halve or double a heavy mass.", "Values are capped at 50 mₑ. A heavier mass is only rough, and the interpolation's noise can make it far too light.", "In reality an actinide's 5f bands are much changed by spin–orbit coupling and by correlation, which are left out, so the figures for any edge that is made of them are only a rough guide.", "Coordinates of k are in the reciprocal axes of the conventional cell.", "The remaining notes are on the crystal's structure and ground state.", "A partly filled 5f shell has several states in r²SCAN, and a calculation can end in one that is up to 0.1 eV per atom above the lowest, with another gap and another ranking of the magnetic orders.", "r²SCAN puts the filled 5f levels of plutonium too high and the empty ones too low, so the real gap may be much wider than r²SCAN's, as it was by 1.5 to 2 eV in our tests of three dioxides.", "r²SCAN+rVV10 can choose the wrong magnetic order, or give one to a crystal that really has none."], "caution": "Some of these results are doubtful; see the notes after them.", "values": {"electron_mass_mₑ": 26, "electron_masses_by_direction_mₑ": {"along a": 12, "along b": 33, "normal to the ab plane": "over 50"}, "electron_density_of_states_mass_mₑ": 11, "effective_density_of_conduction_states_at_300_K_per_cm3": 8.7e+20, "conduction_bottom_at": "zone-boundary point k = (1, 0, −0.5)", "distance_to_the_next_conduction_band_of_its_spin_eV": 0.24, "distance_to_the_conduction_bottom_of_the_other_spin_eV": 1.07, "hole_mass_mₑ": 4.6, "hole_masses_by_direction_mₑ": {"along a": 2.0, "along b": 8.0, "normal to the ab plane": 41}, "hole_density_of_states_mass_mₑ": 4.0, "effective_density_of_valence_states_at_300_K_per_cm3": 2e+20, "valence_top_at": "Γ", "distance_to_the_next_valence_band_of_its_spin_eV": 0.23, "distance_to_the_valence_top_of_the_other_spin_eV": 0.7}, "structure": {"cell": {"a": 13.176, "b": 7.104, "c": 7.408, "beta": 126.77}, "sites": [["K", "4i", 0.2366, 0, 0.7691], ["Pu", "2a", 0, 0, 0], ["Br", "4i", 0.2559, 0, 0.3452], ["Cl", "8j", 0.0474, 0.2494, 0.8039]], "relaxed_in": "r²SCAN+rVV10", "starting_structure": "a calculated one, made by putting other elements into a structure from the Materials Project or the Crystallography Open Database and relaxing it with the learned potential PET-OMat"}, "ground_state": {"method": "r²SCAN+rVV10", "program": "dft", "energy_above_hull_meV_per_atom": 9, "magnetic_order": "ferromagnetic", "kind_of_order_is_decided_in_this_method": false}, "notes_on_the_results": {"notes": ["Electrons, whose edge lies at the zone-boundary point k = (1, 0, −0.5): 11.7 mₑ along a, 32.6 along b and 910 normal to the ab plane, with a harmonic mean of 25.6. Their density-of-states mass, that of one band with both spins which would hold as many carriers as all their valleys do, is 10.7 mₑ. At the edge's own wavevector, the next band of its spin lies 0.46 eV higher. Among the states within 0.1 eV of the edge, that vertical distance falls to about 0.24 eV. The other spin's edge lies about 1.07 eV higher.", "HSE06 puts the conduction bottom at zone-boundary point k = (1, 0, 0), so the electrons' masses may differ from these.", "The gap of these bands, 1.05 eV, is well under HSE06's, 2.58, so their edges may be other states than the real ones, or have other shapes.", "The remaining notes are on the crystal's structure and ground state.", "The ground state's moments on plutonium are the spins alone, without the orbital moments that spin–orbit coupling brings. The real moments on plutonium, and their order, may be quite different, or they may vanish.", "The magnetic order is undecided, since the lowest states are too close to rank with confidence. The spins lie 7.1 Å or more apart and hardly couple, so they would be paramagnetic at all but the lowest temperatures."], "on_the_method": {"known_error": "We have no test on magnets or on bands as narrow as its electrons' and holes', whose masses depend strongly on the functional, and whose real carriers often hop as small polarons."}}, "run_times": {"this_property": ["r²SCAN+rVV10 single point with band energies, 5 runs (9 atoms, 144 k-points, spin-polarised): from 42 s (bands at 58 k-points) to 1.8 min (bands at 320 k-points) on 16 vCPUs, summing to 5.4 min.", "BoltzTraP2, band interpolation and Boltzmann transport (9 atoms, 6 bands, 370 irreducible k-points): 5 s on 4 vCPUs (Intel Xeon).", "Together these used 87 vCPU-minutes."]}}